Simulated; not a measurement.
{"material": "A free film of tetragonal (P4₂/nmc) ZrO2 with (001) faces, 6 layers of cations thick, in a 2×1 cell, at its crystal's own lattice, bare", "series": ["A free film of tetragonal (P4₂/nmc) ZrO2 with (001) faces, 6 layers of cations thick, at its crystal's own lattice, bare. What changes is the cell, in which a larger one allows more reconstructions.", "A free film of a compound in the phase tetragonal (P4₂/nmc) with (001) faces, 6 layers of cations thick, in a 2×1 cell, at its crystal's own lattice, bare. What changes is the compound."], "method": "Plane-wave PAW DFT in VASP 6.6.1, with static nuclei and a 600 eV cutoff, on a neutral periodic film of Zr24O48 with 14 Å of vacuum and a dipole correction. It was cut from the crystal's r²SCAN+rVV10 structure (indexed on a cell of 3.595, 3.595 and 5.204 Å at 90.0°, 90.0° and 90.0°), with a face of 10.167 × 5.084 Å at 90.0°. Energies are on a 1×2 k-mesh that is shifted off Γ. Levels are on a 1×2 one with Γ, which can miss a band's edge, and so are HSE06's energies, as differences from r²SCAN+rVV10's. One-shot HSE06 is HSE06's energy and levels on r²SCAN+rVV10's orbitals, without self-consistency. There is no vibrational energy, substrate or electrode. The learned potential PET-MAD, with an electrostatic term of ours, relaxed 489 arrangements of a face on 2 cuts of the crystal, with the inside held, and then 58 whole films. It also relaxed 1 start made from the forms that like films take at another thickness or strain, in a smaller cell or in a like compound. With steps from PET-MAD, r²SCAN+rVV10 relaxed 2 structures, and this is the lowest that keeps the phase. The others ended -0.13 eV from it. No larger cell was searched, and no other phase unless this film or a like one fell into it. Every atom was free, with no symmetry. The other functionals' values are single points on that structure and on its crystal's. By our own marks, a film keeps its phase if at most a twentieth of its middle layers' bonds break, as few are new, and as vectors they lie within 0.3 Å of the crystal's on average, and keep 40% of the differences between their lengths. A bond that moves by over 1.2 Å counts as broken.", "known_errors": ["r²SCAN+rVV10's bare surface energies, as means over Wulff shapes, against 17 measured on oxides, nearly all by calorimetry on powders: 28% off on average (our mark is 25%), and 7 are too large in size; the changes between them are 79% off (mark 50%), and 37 of 49 go the right way. This missed our marks. The measurements disagree too: monoclinic ZrO2 has 3.45 J/m² by its heat of solution (Radha et al., 2009), and 1.93 by that of adsorbing water (Drazin and Castro, 2015).", "r²SCAN+rVV10's shifts of the outer atoms, against 18 from diffraction on TiO2, Al2O3, MgO and ZnO: 64% off on average (our mark is 40%), and 12 are too large in size; 16 of 18 have the right sign. This missed our marks.", "The crystals' ionisation energies in HSE06, one-shot or self-consistent, against 9 from photoemission on oxides and GaN: 7% off on average (our mark is 10%), and 3 are too large in size; the changes between them are 71% off (mark 50%), and 24 of 27 go the right way. This missed our marks.", "A search with twice the effort, from another seed, found a lower form, by over 0.02 J/m², in 0 of 40 bare films that keep their phase. The largest gain was 0.00 J/m², or 0% of their mean surface energy.", "The records give the forms so found, but a film with no such start may have missed as much.", "In PBEsol, Quantum ESPRESSO's energies for each area differ from VASP's by 1.1% on average, in 82 of our bare films.", "On average over the 319 of our bare ZrO2 films that had both, one-shot HSE06 differs from self-consistent HSE06 by 0.2% in the energy for each area, +0.05 eV (+0.6%) in the ionisation energy and +0.12 eV (+2.4%) in the gap."], "doubts": ["Some of these results are doubtful; see the notes after them."], "thickness_at_the_crystal's_density_nm": 1.56, "r²SCAN+rVV10_phase": "Of the 96 bonds that its middle has as cut, it has broken 0, and it has made 0 new. As vectors they lie 0.05 Å from the crystal's, and have 118% of the differences between their lengths. The coordination there is 6.2. So it keeps its phase. It is only metastable, as another film that was found lies 0.13 eV a cell (5 meV per cation) lower in r²SCAN+rVV10, at the same lattice. Of the 96 bonds that that one's middle has as cut, it has broken 12, and it has made 0 new. As vectors they lie 0.49 Å from the crystal's, and have 149% of the differences between their lengths. The coordination there is 6.5. So it has left its phase, as it was cut. Of the compound's crystals that we calculated, each turned and strained to fit, the nearest to its middle is monoclinic (P2₁/c), with the atoms a root-mean-square 0.23 Å off, and the next is non-polar orthorhombic (Pbcn), at 0.27 Å. That is no close fit.", "energies": {"about": "The film's energy over that of its crystal, for the area of its two faces, so it's their mean.", "surface_energy_J_per_m2": {"r²SCAN+rVV10": 1.648, "r²SCAN": 1.383, "PBEsol": 1.354, "LDA": 1.667, "one-shot HSE06": 1.269, "HSE06": 1.273, "spread_as_percent_of_the_main_value": 24}, "the_compound's_usual_phase": "monoclinic (P2₁/c)", "the_film's_energy_over_that_phase's_crystal_meV_per_cation": {"r²SCAN+rVV10": 503.9, "r²SCAN": 451.6, "PBEsol": 442.7, "LDA": 502.8, "one-shot HSE06": 437.7, "HSE06": 437.5}, "its_own_crystal's_part_of_that_meV_per_cation": {"r²SCAN+rVV10": 60.9, "r²SCAN": 79.8, "PBEsol": 78.7, "LDA": 54.7, "one-shot HSE06": 96.6, "HSE06": 95.3}}, "r²SCAN+rVV10_stress": {"about": "The film's stress beyond its crystal's, as the mean of its two faces. It's positive where a face would shrink, and x is along the cell's first axis.", "surface_stress_N_per_m": {"xx": 1.97, "yy": 1.96, "xy": -5.86}}, "levels_eV": {"the_top's_vacuum_over_the_bottom's": {"r²SCAN+rVV10": 0.0, "r²SCAN": 0.0, "PBEsol": 0.0, "LDA": 0.0, "HSE06": 0.0}, "about_the_edges": "Against the vacuum beside each face. The film's own edges are its last filled and first empty levels, wherever in the film they lie. The crystal's edges are those of the bulk, placed by the mean potential at the middle layers' cations, so they leave out surface states and confinement.", "the_film's_own_edges": {"r²SCAN+rVV10": {"top": {"ionisation_energy": 7.6, "electron_affinity": 3.69}, "bottom": {"ionisation_energy": 7.6, "electron_affinity": 3.69}, "gap": 3.92}, "one-shot HSE06": {"top": {"ionisation_energy": 8.37, "electron_affinity": 3.24}, "bottom": {"ionisation_energy": 8.37, "electron_affinity": 3.24}, "gap": 5.13}, "HSE06": {"top": {"ionisation_energy": 8.33, "electron_affinity": 3.32}, "bottom": {"ionisation_energy": 8.33, "electron_affinity": 3.32}, "gap": 5.01}}, "the_crystal's_edges": {"r²SCAN+rVV10": {"top": {"ionisation_energy": 8.11, "electron_affinity": 3.54}, "bottom": {"ionisation_energy": 8.11, "electron_affinity": 3.54}, "gap": 4.58}, "one-shot HSE06": {"top": {"ionisation_energy": 8.84, "electron_affinity": 3.03}, "bottom": {"ionisation_energy": 8.84, "electron_affinity": 3.03}, "gap": 5.81}, "HSE06": {"top": {"ionisation_energy": 8.85, "electron_affinity": 3.14}, "bottom": {"ionisation_energy": 8.85, "electron_affinity": 3.14}, "gap": 5.71}}}, "r²SCAN+rVV10_structure": {"about": "Coordinations are Hoppe's effective ones, with their weighted bond lengths. An anion's charge is Bader's, with its hydrogens'. A face's anions are those down to 1.2 Å under its outer layer of cations.", "space_group_within_0.05_A": "Pmmn", "its_cut_leaves_two_like_faces": true, "the_crystal": {"coordination": 6.7, "bond_A": 2.156, "bader_charge_e": 2.68, "anions": ["16 O on 4 cations at 2.23 Å, -1.34 e"]}, "layers_of_cations_from_the_top": {"coordination": [4.6, 5.8, 6.2, 6.2, 5.8, 4.6], "bond_A": [2.054, 2.117, 2.137, 2.137, 2.117, 2.054], "bader_charge_e": [2.6, 2.67, 2.68, 2.68, 2.67, 2.6]}, "spacings_between_them_A": [2.647, 2.628, 2.619, 2.628, 2.647], "their_changes_from_the_crystal's_percent": [1.7, 1.0, 0.7, 1.0, 1.7], "each_face's_anions_and_any_foreign_ones_inside": {"top": ["4 O on 2 cations at 2.03 Å, -1.27 e", "4 O on 4 cations at 2.25 Å, -1.34 e"], "bottom": ["4 O on 2 cations at 2.03 Å, -1.27 e", "4 O on 4 cations at 2.25 Å, -1.34 e"]}, "cell_A": [[10.167, 0.0, 0.0], [0.0, 5.084, 0.0], [0.0, 0.0, 29.0]], "fractional_positions": {"O": "0.1253 0.7487 0.7595; 0.8753 0.2487 0.7595; 0.3753 0.2487 0.7595; 0.6253 0.7487 0.7595; 0.1253 0.2485 0.6948; 0.8753 0.7485 0.6948; 0.3753 0.7485 0.6948; 0.6253 0.2485 0.6948; 0.1254 0.7485 0.6693; 0.3754 0.2485 0.6693; 0.6254 0.7484 0.6693; 0.8754 0.2485 0.6693; 0.1254 0.2486 0.6014; 0.8754 0.7486 0.6014; 0.3754 0.7486 0.6014; 0.6254 0.2486 0.6014; 0.1255 0.7488 0.5798; 0.3755 0.2487 0.5798; 0.8755 0.2487 0.5798; 0.6255 0.7487 0.5798; 0.1257 0.2491 0.5103; 0.3757 0.7491 0.5103; 0.6257 0.2491 0.5103; 0.8757 0.7491 0.5103; 0.1257 0.7491 0.4897; 0.3757 0.2491 0.4897; 0.8757 0.2491 0.4897; 0.6257 0.7491 0.4897; 0.1257 0.2489 0.4202; 0.3757 0.7489 0.4202; 0.6257 0.2489 0.4202; 0.8757 0.7489 0.4202; 0.1257 0.7489 0.3986; 0.3757 0.2489 0.3986; 0.8757 0.2489 0.3986; 0.6257 0.7489 0.3986; 0.1259 0.2483 0.3307; 0.3759 0.7483 0.3307; 0.8759 0.7483 0.3307; 0.6259 0.2483 0.3307; 0.1258 0.7485 0.3052; 0.3758 0.2485 0.3052; 0.8758 0.2485 0.3052; 0.6258 0.7485 0.3052; 0.8756 0.7490 0.2405; 0.1256 0.2490 0.2405; 0.6256 0.2490 0.2405; 0.3756 0.7490 0.2405", "Zr": "0.0002 0.9987 0.7271; 0.5002 0.9987 0.7271; 0.2502 0.4987 0.7271; 0.7502 0.4987 0.7271; 0.0003 0.4984 0.6358; 0.5003 0.4984 0.6358; 0.7503 0.9984 0.6358; 0.2503 0.9984 0.6358; 0.0007 0.9991 0.5452; 0.2507 0.4991 0.5452; 0.5007 0.9991 0.5452; 0.7507 0.4991 0.5452; 0.2507 0.9990 0.4548; 0.5007 0.4990 0.4548; 0.0007 0.4990 0.4548; 0.7507 0.9990 0.4548; 0.2507 0.4989 0.3642; 0.0007 0.9989 0.3642; 0.7507 0.4989 0.3642; 0.5007 0.9989 0.3642; 0.2505 0.9992 0.2729; 0.0005 0.4992 0.2729; 0.7505 0.9992 0.2729; 0.5005 0.4992 0.2729"}}, "notes_on_the_results": {"doubts": ["No barrier towards the lower film was calculated, so this one may only rest on a shoulder on the way there."]}, "run_times": ["a crystal's r²SCAN+rVV10 relaxation in VASP, with steps from PET-MAD, 10 runs (12 to 24 atoms): 274 to 1,537 s each on 16 vCPUs (AMD EPYC, Intel Xeon).", "a search of the faces with the learned potential PET-MAD, 5 runs (36 to 72 atoms): 118 to 478 s each on 16 vCPUs (AMD EPYC, Intel Xeon).", "a film's r²SCAN+rVV10 relaxation in VASP, with steps from PET-MAD, 4 runs (36 to 72 atoms): 565 to 1,227 s each on 16 vCPUs (AMD EPYC, Intel Xeon).", "relaxations with the learned potential PET-MAD, 4 runs (36 to 72 atoms): 35 to 73 s each on 8 vCPUs (AMD EPYC, Intel Xeon).", "a film's single points in VASP, in r²SCAN+rVV10, r²SCAN, PBEsol and the LDA, with Bader's charges by critic2 (72 atoms): 1,559 s on 16 vCPUs (AMD EPYC).", "a film's one-shot HSE06 single point in VASP, after one in r²SCAN+rVV10 (72 atoms): 939 s on 16 vCPUs (AMD EPYC).", "a film's HSE06 single point in VASP, after one in r²SCAN+rVV10 (72 atoms): 4,963 s on 32 vCPUs (AMD EPYC).", "a crystal's single points in VASP, in r²SCAN+rVV10, r²SCAN, PBEsol and the LDA, with Bader's charges by critic2 (24 atoms): 382 s on 8 vCPUs (AMD EPYC).", "a crystal's one-shot HSE06 single point in VASP, after one in r²SCAN+rVV10 (24 atoms): 137 s on 16 vCPUs (AMD EPYC).", "a crystal's HSE06 single point in VASP, after one in r²SCAN+rVV10, 3 runs (12 to 24 atoms): 952 to 1,148 s each on 32 vCPUs (AMD EPYC).", "a crystal's single points in VASP, in r²SCAN+rVV10, r²SCAN, PBEsol and the LDA, with Bader's charges by critic2, 2 runs (12 atoms): 155 to 179 s each on 16 vCPUs (AMD EPYC).", "a crystal's one-shot HSE06 single point in VASP, after one in r²SCAN+rVV10, 2 runs (12 atoms): 183 to 197 s each on 8 vCPUs (AMD EPYC).", "a crystal's r²SCAN+rVV10 relaxation in VASP, with steps from PET-MAD, 2 runs (12 atoms): 330 to 446 s each on 8 vCPUs (Intel Xeon)."]}